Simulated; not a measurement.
{"formula": "Pd3Pt4In2", "space_group": "C2/m", "property": "orbital make-up of the electronic states", "method": {"name": "r²SCAN, with Löwdin's projections of the states", "program": "our DFT code", "known_error": "In our tests on 61 crystals, our DFT code and VASP agreed within 0.05 eV on a centre and 1 point on a share nine times in ten, but another choice of orbitals often changes a share by 10 to 60% of itself, and typically moves a centre by 0.1 eV, or by 0.3 for an early metal's d and 0.7 for a metal's p."}, "notes": ["Our DFT code projects the states on free atoms' orbitals, made orthogonal by Löwdin's method, and our own script averages over energy, so counts and shares are approximate.", "A shell's centre is the mean energy of the middle 80% of its filled states, over all its element's atoms, and its marks are the means around their 10% and 90% points. Its count includes its share of the bonds, so a formally empty shell has one too.", "Energies are from the Fermi level, and states are counted down to −12 eV, or −17 for In 5s and In 5p. A shell may have gaps between its marks, so its centre is a mean and needn't be a level. Weight in a distant band can pull a mark far out, and the centre too.", "Densities of states are of both spins, and are converged to about 5%, except beside narrow peaks and in dips. Those at the Fermi level are averaged over about 0.1 eV, so beside a steep edge they take in its tail.", "The rest of the states lies in shells that aren't named, such as most elements' outer s, or in no orbital, as between the atoms. Most metals' empty p shells aren't projected on, so their neighbours' counts and shares take in part of that weight.", "These states are calculated without spin–orbit coupling, which would split In 5p and Pt 5d."], "values": {"filled_shells": {"Pd 4d": {"electrons_per_atom": 9.3, "centre_eV": -2.69, "lower_mark_eV": -4.9, "upper_mark_eV": -0.7}, "Pt 5d": {"electrons_per_atom": 9.0, "centre_eV": -2.99, "lower_mark_eV": -5.1, "upper_mark_eV": -0.8}, "In 5s": {"electrons_per_atom": 1.1, "centre_eV": -6.77, "lower_mark_eV": -8.6, "upper_mark_eV": -2.1}, "In 5p": {"electrons_per_atom": 2.1, "centre_eV": -4.18, "lower_mark_eV": -6.7, "upper_mark_eV": -1.2}}, "states_at_the_fermi_level_per_eV_per_atom": 0.51, "mean_states_per_eV_per_atom_in_ranges_from_the_fermi_level": {"−1.5 to 0 eV": 1.18, "−0.3 to 0 eV": 0.74, "0 to 0.3 eV": 0.45, "0 to 1.5 eV": 0.36}, "shares_at_the_fermi_level_percent": {"Pt 5d": 46, "Pd 4d": 32, "In 5p": 9, "In 5s": 2, "the rest": 10}, "states_at_the_fermi_level_per_eV_per_atom_of_its_element": {"Pd 4d": 0.5, "Pt 5d": 0.53, "In 5s": 0.056, "In 5p": 0.2}}, "structure": {"cell": {"a": 8.953, "b": 4.023, "c": 8.433, "beta": 108.6}, "sites": [["Pd", "2a", 0, 0, 0], ["Pd", "4i", 0.3357, 0, 0.4475], ["Pt", "4i", 0.0024, 0, 0.6651], ["Pt", "4i", 0.3333, 0, 0.1106], ["In", "4i", 0.3338, 0, 0.776]], "relaxed_in": "r²SCAN", "starting_structure": "a calculated one from the Alexandria database"}, "ground_state": {"method": "r²SCAN", "program": "our DFT code", "energy_above_hull_meV_per_atom": 18, "magnetic_order": "none"}, "notes_on_the_results": {"notes": ["Within 1.5 eV of the Fermi level the density of states, per eV and atom and averaged over about 0.1 eV, is highest (1.60) at the lower end of that range. Within 1.5 eV of the Fermi level it is lowest (0.29) at the upper end of that range."]}, "run_times": {"this_property": ["Our DFT code, r²SCAN single point with density of states (9 atoms, 500 k-points, 2,916-point k-mesh for the density of states): 47 s on 16 vCPUs (AMD EPYC)."]}}